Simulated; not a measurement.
{"material": "amorphous SiO₂/largely crystalline HfO₂ with an oxide layer of 50% Ba and 50% Po", "family": "dipole layers between amorphous silica and largely crystalline hafnia", "design": {"dopant": "Ba", "codopant": "Po", "share": 50}, "added_cations_1e14_per_cm2": {"Ba": 3.63, "Po": 3.63}, "method": "Learned potentials made this structure. NEP89 quenched the two films, and PET-MAD relaxed them, and then, with every mass set to 25 u, melted the middle of the stack at 5000 K, held it at 3200 K for 4.5 ps, cooled it to 1400 K in 9 ps and then to 100 K, and relaxed it. r²SCAN at 500 eV (PAW, Γ point, dipole correction) then relaxed it for up to 12 steps, towards 0.12 eV/Å. Atoms tagged 0 stayed where the potentials put them, and those tagged 2 moved as one body. The undoped stacks' and crystalline oxides' values were calculated beforehand in the DFT code, with the same PAW files. A threshold shift is the vacuum step of a blank, which is the same stack with a layer of HfO₂, less this stack's.", "check_against_measurements": "This method missed its check: for six elements, differences between mean shifts were 0.32 V off, where 0.25 was allowed and predicting no change gives 0.44. That supports a large change's direction, and not its size. The other quantities are unchecked. No measured shift was compared for Ba. No measured shift was compared for Po.", "limits": "There is no silicon channel, gate metal or fixed charge, and the layer was put at the interface by hand. The potentials have no explicit long-range electrostatics. PET-MAD's energies favour large dipoles more than r²SCAN's do, so it probably exaggerates differences between layers. The slab's free faces can set its gap. The melt's height is fixed by an assumed volume for each oxide, which the added thickness mostly repeats.", "note": "This is one small glass. Its step scatters from glass to glass by 0.6 to 1.2 V, depending on the layer, so only the mean of many is a prediction. A state's shares are as the DFT code divides it among the atoms, and another division would give other shares.", "zero_of_the_shifts": "The blank only adds HfO₂ to HfO₂, which should shift nothing, yet its vacuum step lies 0.26 ± 0.05 V from that of the stack with no layer, for an unknown cause. So the zero of these shifts is unsure by about that much, and those from the blank were mostly more negative than the measured ones.", "threshold_shift_of_all_cells_V": {"mean": -1.152, "standard_error": 0.073, "cells": 127, "mean_from_the_stack_with_no_layer": -0.888}, "r2SCAN": {"vacuum_step_hafnia_less_silica_eV": -0.079, "slab_gap_eV": 1.21, "highest_filled_state_shares": {"O": 0.39, "Si": 0.01, "Hf": 0.02, "Po": 0.54, "Ba": 0.05}, "lowest_empty_state_shares": {"O": 0.51, "Si": 0.02, "Hf": 0.02, "Po": 0.42, "Ba": 0.03}, "threshold_shift_V": -1.565, "largest_force_left_eV_per_angstrom": 1.136, "dopants": {"Ba": {"effective_coordination_number": 6.13, "oxygen_bond_angstrom": 2.754, "share_of_its_oxygens_on_Si": 0.36, "share_of_its_oxygens_on_Hf": 0.45}, "Po": {"effective_coordination_number": 3.44, "oxygen_bond_angstrom": 2.139, "share_of_its_oxygens_on_Si": 0.17, "share_of_its_oxygens_on_Hf": 0.5}}, "Si_O_Si_bridges": 46, "oxygens_on_one_Si": 4, "O_O_bonds": 1}, "structure_from_the_learned_potentials": {"cell_angstrom": [10.5, 10.5, 29.0], "elements": "O Si Si O O Si Si O O Si O O Si O O O O O Si O O O O O O O O O Si O O Si O O O Si Si O O O Si O O O Si O O Si O O Si Si Si O Si O O O O Si O O Si Si Si O Si Si O O O O O O Hf O Hf Hf O O O O Hf Hf O Hf O O O O O O Hf Hf O O Hf Hf O O Hf O O Hf Hf O O O O Hf Hf O O Hf O O Hf O O O O O Hf O O Hf O Hf O Hf O O O O Hf O O O Hf O O O O Hf Po Po Ba O Ba O O O O O O O Po O Po Ba O Ba O O", "tags": "01110100000101101000111101010101000000001111011110100011100101011101100111221122212122111222121122112212222111121121112212121211122222121122112111111111111111111111", "positions_angstrom": [[0.079, 10.281, 7.361], [7.572, 2.825, 11.327], [7.028, 5.567, 10.412], [1.297, 3.626, 9.558], [1.404, 2.57, 7.157], [6.582, 3.199, 8.747], [5.028, 10.358, 6.726], [2.867, 2.865, 5.047], [10.083, 4.404, 7.381], [9.795, 4.608, 5.77], [2.537, 8.238, 8.13], [7.714, 2.538, 9.733], [1.362, 2.436, 5.536], [9.159, 8.765, 11.213], [4.677, 0.314, 10.737], [9.0, 10.304, 5.202], [8.052, 6.786, 10.066], [5.268, 10.115, 8.305], [1.043, 3.939, 7.957], [8.203, 4.44, 5.418], [8.656, 9.07, 8.696], [5.765, 6.236, 11.11], [0.798, 2.49, 11.789], [0.87, 9.116, 9.82], [4.459, 1.349, 6.422], [0.179, 0.045, 12.174], [0.972, 0.906, 5.146], [4.34, 8.217, 10.03], [0.024, 10.211, 5.724], [2.063, 4.579, 12.052], [4.045, 9.175, 6.192], [4.813, 1.924, 10.713], [6.815, 3.069, 7.201], [0.403, 8.743, 5.202], [2.076, 5.134, 7.562], [9.358, 0.05, 8.414], [3.682, 5.298, 7.784], [0.218, 3.483, 5.009], [10.279, 6.094, 5.32], [7.656, 1.917, 5.083], [4.295, 6.685, 10.551], [3.922, 4.813, 13.967], [6.032, 2.393, 11.746], [3.355, 2.538, 11.136], [0.621, 7.326, 5.943], [3.902, 5.587, 9.405], [8.574, 3.552, 16.406], [5.201, 9.563, 9.819], [6.672, 9.14, 10.378], [2.228, 7.192, 5.732], [10.327, 9.844, 10.771], [4.264, 2.882, 5.893], [7.805, 0.562, 5.947], [8.265, 0.832, 7.492], [10.22, 1.571, 12.562], [5.197, 2.506, 9.258], [6.606, 4.79, 9.076], [6.435, 10.212, 5.943], [4.238, 3.925, 7.151], [2.926, 5.637, 13.047], [4.31, 6.599, 7.031], [1.086, 6.576, 9.877], [3.308, 7.849, 6.741], [1.929, 3.334, 11.008], [1.146, 7.759, 8.841], [9.744, 0.604, 9.871], [7.058, 3.302, 5.63], [8.062, 8.425, 10.039], [3.447, 6.698, 11.93], [5.545, 3.432, 5.014], [0.199, 7.421, 7.527], [6.865, 8.903, 14.977], [9.806, 9.058, 18.466], [7.242, 3.33, 15.817], [4.234, 3.798, 22.465], [0.352, 3.8, 23.94], [5.902, 9.067, 19.847], [3.261, 7.323, 18.562], [5.65, 5.552, 21.982], [3.12, 5.547, 22.177], [2.794, 0.296, 23.988], [9.816, 5.521, 18.323], [6.898, 2.046, 23.566], [0.66, 5.556, 19.845], [8.372, 5.548, 22.178], [6.899, 9.046, 23.566], [8.705, 2.06, 12.179], [3.314, 0.203, 16.24], [4.608, 5.462, 18.241], [8.044, 7.296, 23.989], [5.603, 3.8, 23.938], [5.647, 2.05, 21.98], [3.244, 3.81, 18.729], [1.649, 9.045, 23.567], [0.937, 8.672, 15.56], [4.601, 2.074, 18.239], [1.649, 5.546, 23.568], [4.236, 7.298, 22.467], [9.6, 6.776, 14.261], [7.025, 7.312, 20.045], [1.649, 2.047, 23.566], [0.353, 0.3, 23.939], [2.071, 2.142, 18.206], [9.486, 3.797, 22.466], [9.485, 7.299, 22.466], [0.352, 7.302, 23.942], [0.398, 2.051, 21.982], [1.813, 0.336, 20.022], [9.797, 0.366, 20.325], [8.538, 7.342, 18.652], [5.896, 5.576, 19.844], [3.121, 9.046, 22.178], [9.784, 7.255, 20.308], [8.437, 3.852, 18.686], [8.044, 0.296, 23.988], [1.809, 3.807, 20.16], [8.522, 0.239, 18.749], [4.489, 3.79, 20.308], [2.794, 7.294, 23.99], [3.12, 2.049, 22.176], [3.484, 7.375, 16.406], [8.371, 9.048, 22.178], [3.25, 0.291, 18.538], [2.795, 3.796, 23.991], [1.802, 7.274, 20.034], [9.484, 0.298, 22.464], [4.485, 0.348, 20.255], [5.899, 2.021, 19.865], [7.316, 9.134, 18.28], [4.234, 0.298, 22.465], [5.602, 0.302, 23.938], [0.4, 5.552, 21.983], [8.371, 2.048, 22.176], [5.602, 7.301, 23.941], [0.725, 9.037, 19.867], [0.399, 9.051, 21.982], [2.1, 9.048, 18.295], [4.589, 9.118, 18.332], [6.899, 5.546, 23.567], [5.649, 9.05, 21.983], [4.5, 7.268, 20.238], [7.033, 0.284, 20.171], [8.045, 3.796, 23.99], [0.726, 2.067, 19.905], [2.872, 8.915, 15.256], [0.536, 6.144, 15.661], [6.056, 5.828, 15.939], [9.845, 2.117, 18.373], [6.183, 0.858, 16.212], [8.655, 7.295, 16.568], [7.764, 4.483, 11.437], [8.837, 0.468, 16.47], [0.799, 4.123, 15.337], [1.782, 6.465, 13.878], [2.094, 5.494, 18.25], [6.993, 3.816, 20.094], [8.838, 8.734, 15.164], [9.744, 3.796, 20.292], [10.18, 2.059, 16.253], [2.646, 2.644, 14.385], [7.35, 1.987, 18.362], [10.248, 6.085, 11.802], [7.294, 5.549, 18.249], [0.002, 1.662, 14.116]]}, "structure_after_r2SCAN": {"cell_angstrom": [10.5, 10.5, 29.0], "elements": "O Si Si O O Si Si O O Si O O Si O O O O O Si O O O O O O O O O Si O O Si O O O Si Si O O O Si O O O Si O O Si O O Si Si Si O Si O O O O Si O O Si Si Si O Si Si O O O O O O Hf O Hf Hf O O O O Hf Hf O Hf O O O O O O Hf Hf O O Hf Hf O O Hf O O Hf Hf O O O O Hf Hf O O Hf O O Hf O O O O O Hf O O Hf O Hf O Hf O O O O Hf O O O Hf O O O O Hf Po Po Ba O Ba O O O O O O O Po O Po Ba O Ba O O", "tags": "01110100000101101000111101010101000000001111011110100011100101011101100111221122212122111222121122112212222111121121112212121211122222121122112111111111111111111111", "positions_angstrom": [[0.079, 10.281, 7.361], [7.631, 2.816, 11.331], [6.954, 5.574, 10.439], [1.402, 3.679, 9.523], [1.404, 2.57, 7.157], [6.618, 3.207, 8.76], [5.028, 10.358, 6.726], [2.867, 2.865, 5.047], [10.083, 4.404, 7.381], [9.795, 4.608, 5.77], [2.537, 8.238, 8.13], [7.78, 2.57, 9.723], [1.362, 2.436, 5.536], [9.156, 8.776, 11.181], [4.606, 0.342, 10.703], [9.0, 10.304, 5.202], [7.936, 6.825, 10.086], [5.268, 10.115, 8.305], [1.043, 3.939, 7.957], [8.203, 4.44, 5.418], [8.636, 9.073, 8.674], [5.669, 6.178, 11.157], [0.788, 2.47, 11.556], [0.88, 9.14, 9.789], [4.459, 1.349, 6.422], [0.226, 0.038, 12.141], [0.972, 0.906, 5.146], [4.376, 8.214, 10.003], [0.024, 10.211, 5.724], [1.972, 4.633, 12.089], [4.045, 9.175, 6.192], [4.826, 1.955, 10.72], [6.815, 3.069, 7.201], [0.403, 8.743, 5.202], [2.076, 5.134, 7.562], [9.358, 0.05, 8.414], [3.682, 5.298, 7.784], [0.218, 3.483, 5.009], [10.279, 6.094, 5.32], [7.656, 1.917, 5.083], [4.227, 6.696, 10.57], [3.638, 5.228, 14.142], [6.103, 2.328, 11.721], [3.431, 2.67, 11.143], [0.621, 7.326, 5.943], [3.888, 5.601, 9.392], [7.648, 4.637, 16.203], [5.19, 9.59, 9.834], [6.675, 9.227, 10.388], [2.228, 7.192, 5.732], [10.337, 9.836, 10.763], [4.264, 2.882, 5.893], [7.805, 0.562, 5.947], [8.265, 0.832, 7.492], [10.343, 1.596, 12.498], [5.246, 2.506, 9.258], [6.613, 4.804, 9.067], [6.435, 10.212, 5.943], [4.238, 3.925, 7.151], [2.665, 5.853, 13.065], [4.31, 6.599, 7.031], [1.023, 6.594, 9.895], [3.308, 7.849, 6.741], [1.978, 3.413, 11.02], [1.14, 7.759, 8.857], [9.739, 0.596, 9.86], [7.058, 3.302, 5.63], [8.037, 8.457, 10.038], [3.314, 6.79, 11.884], [5.545, 3.432, 5.014], [0.199, 7.421, 7.527], [6.381, 9.508, 14.79], [9.404, 9.724, 18.236], [6.431, 4.074, 15.561], [3.831, 4.472, 22.202], [-0.051, 4.475, 23.676], [5.507, 9.733, 19.603], [2.85, 7.963, 18.322], [5.247, 6.227, 21.719], [2.717, 6.222, 21.914], [2.391, 0.971, 23.724], [9.402, 6.141, 17.983], [6.495, 2.721, 23.302], [0.212, 6.198, 19.559], [7.968, 6.222, 21.914], [6.496, 9.72, 23.302], [8.78, 2.088, 12.202], [2.88, 0.731, 16.048], [4.172, 6.152, 18.048], [7.64, 7.97, 23.726], [5.2, 4.475, 23.674], [5.244, 2.725, 21.716], [2.824, 4.494, 18.531], [1.246, 9.72, 23.303], [0.496, 9.03, 15.407], [4.14, 2.732, 17.966], [1.246, 6.221, 23.304], [3.832, 7.972, 22.203], [9.13, 7.144, 13.939], [6.62, 8.011, 19.883], [1.246, 2.721, 23.302], [-0.05, 0.975, 23.675], [1.65, 2.842, 17.953], [9.083, 4.472, 22.202], [9.082, 7.974, 22.202], [-0.051, 7.976, 23.678], [-0.005, 2.726, 21.718], [1.364, 1.02, 19.738], [9.368, 1.064, 20.049], [8.098, 8.03, 18.41], [5.494, 6.27, 19.611], [2.718, 9.721, 21.914], [9.364, 7.882, 20.04], [7.967, 4.516, 18.316], [7.641, 0.971, 23.724], [1.379, 4.473, 19.924], [8.113, 0.91, 18.438], [4.099, 4.447, 20.075], [2.39, 7.969, 23.726], [2.717, 2.724, 21.913], [3.139, 8.041, 16.181], [7.967, 9.722, 21.914], [2.827, 0.927, 18.323], [2.392, 4.471, 23.727], [1.377, 7.918, 19.764], [9.081, 0.973, 22.201], [4.069, 1.029, 20.01], [5.481, 2.678, 19.568], [6.899, 9.747, 18.047], [3.831, 0.973, 22.201], [5.199, 0.976, 23.675], [-0.003, 6.226, 21.719], [7.968, 2.723, 21.912], [5.199, 7.975, 23.677], [0.314, 9.701, 19.603], [-0.004, 9.725, 21.718], [1.684, 9.694, 18.043], [4.164, 9.775, 18.118], [6.496, 6.221, 23.303], [5.246, 9.725, 21.719], [4.083, 7.943, 19.999], [6.629, 0.964, 19.886], [7.642, 4.471, 23.726], [0.224, 2.762, 19.573], [2.375, 9.463, 15.051], [-0.114, 6.672, 15.418], [5.664, 6.578, 15.651], [9.336, 2.797, 18.036], [5.768, 1.578, 15.861], [8.349, 7.95, 16.313], [7.708, 4.487, 11.438], [8.337, 0.803, 16.223], [0.015, 4.641, 14.906], [1.43, 6.729, 13.678], [1.66, 6.135, 17.98], [6.576, 4.459, 19.761], [8.347, 9.46, 14.919], [9.331, 4.479, 20.01], [9.492, 2.757, 15.642], [2.316, 3.235, 15.305], [6.865, 2.605, 18.011], [10.081, 5.986, 11.85], [6.864, 6.326, 18.089], [0.284, 1.715, 14.02]]}, "run_times": ["melt and quench of 2 cells with the learned potential PET-MAD, 64 runs (164 atoms): 2,503 to 6,316 s each on 4 vCPUs (AMD EPYC, Intel Xeon).", "r²SCAN relaxation, 127 runs (164 atoms): 469 to 2,619 s each on 16 vCPUs (AMD EPYC, Intel Xeon).", "HSE06 single point, 4 runs (164 atoms): 750 to 1,124 s each on 16 vCPUs (AMD EPYC, Intel Xeon)."]}